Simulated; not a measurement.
{"formula": "La2CoMnO6", "space_group": "C2/m", "property": "orbital make-up of the electronic states", "method": {"name": "r²SCAN+U (U = 2.3 eV on Co and 1.7 eV on Mn), with Löwdin's projections of the states", "program": "our DFT code", "known_error": "In our tests on eleven compounds of Cr to Ni, VASP's U, which acts on other orbitals than our DFT code's, gave the d states 1 to 9 points more of the valence edge, in one made the lowest empty state another band's, and moved the d states' centre up by up to 0.4 eV and the anion's p down by up to 0.6 in the five where those were compared, while another choice of orbitals often changes a share by 10 to 60% of itself."}, "notes": ["Our DFT code projects the states on free atoms' orbitals, made orthogonal by Löwdin's method, and our own script averages over energy, so counts and shares are approximate.", "A shell's centre is the mean energy of the middle 80% of its filled states, over all its element's atoms, and its marks are the means around their 10% and 90% points. Its count includes its share of the bonds, so a formally empty shell has one too.", "What a shell has below the lowest energy that is counted, as in the 2s bands of N, O and F, is left out, so its count can be short.", "Energies are from the valence-band top, and states are counted down to −12 eV. A shell may have gaps between its marks, so its centre is a mean and needn't be a level. Weight in a distant band can pull a mark far out, and the centre too.", "The U lowers the filled states of the shell that it acts on and raises the empty ones, so these figures depend on its size.", "The shares of the highest filled and the lowest empty state are means over any states that are degenerate with them. Those within 0.3 eV can differ, since a flatter band nearby can outweigh that state.", "The rest of the states lies in shells that aren't named, such as most elements' outer s, or in no orbital, as between the atoms. Most metals' empty p shells aren't projected on, so their neighbours' counts and shares take in part of that weight.", "The d shell of La is wide enough to take in part of the neighbours' states, so its weight in the filled states can be too high.", "The f shell of La is empty in the free atom, so its count is mixed in from other states, and its weight in the filled states depends much on the projection.", "r²SCAN puts the empty f levels of La too low, so their share of the lowest empty states can be too high.", "The remaining notes are on the crystal's structure and ground state.", "In our tests on oxides, the gap in r²SCAN with a U missed measured ones by 0.5 eV on average, and was about as often too wide as too narrow.", "r²SCAN+U can choose the wrong magnetic order, or give one to a crystal that really has none."], "caution": "The crystal's structure or ground state is in some doubt; see the notes after the results.", "values": {"filled_shells": {"La 5d": {"electrons_per_atom": 1.1, "centre_eV": -3.49, "lower_mark_eV": -5.5, "upper_mark_eV": -1.6}, "La 4f": {"electrons_per_atom": 0.2, "centre_eV": -2.58, "lower_mark_eV": -4.9, "upper_mark_eV": -1.3}, "Co 3d": {"electrons_per_atom": 7.1, "centre_eV": -2.88, "lower_mark_eV": -5.6, "upper_mark_eV": -0.4}, "Mn 3d": {"electrons_per_atom": 4.8, "centre_eV": -4.37, "lower_mark_eV": -6.0, "upper_mark_eV": -1.5}, "O 2p": {"electrons_per_atom": 4.9, "centre_eV": -3.1, "lower_mark_eV": -5.5, "upper_mark_eV": -1.3}}, "shares_within_0.3_eV_of_the_valence_band_top_percent": {"Co 3d": 49, "O 2p": 46, "La 5d": 2, "Mn 3d": 1, "La 4f": 1, "the rest": 2}, "shares_within_0.3_eV_of_the_conduction_band_bottom_percent": {"Mn 3d": 50, "O 2p": 33, "La 4f": 2, "La 5d": 2, "Co 3d": 1, "the rest": 12}, "shares_of_the_highest_filled_state_percent": {"O 2p": 68, "Co 3d": 30, "the rest": 2}, "shares_of_the_lowest_empty_state_percent": {"Mn 3d": 52, "O 2p": 28, "La 4f": 3, "Co 3d": 1, "La 5d": 1, "the rest": 15}, "other_spins_edge_below_the_valence_band_top_eV": 0.18, "other_spins_edge_above_the_conduction_band_bottom_eV": 0.74, "top_and_bottom_have_opposite_spins": false}, "structure": {"cell": {"a": 9.514, "b": 5.459, "c": 5.568, "beta": 125.38}, "sites": [["La", "4i", 0.2503, 0, 0.7454], ["Co", "2a", 0, 0, 0], ["Mn", "2d", 0, 0.5, 0.5], ["O", "4i", 0.2601, 0, 0.1859], ["O", "8j", 0.0406, 0.2567, 0.3008]], "relaxed_in": "r²SCAN+U (U = 2.3 eV on Co and 1.7 eV on Mn)", "starting_structure": "a calculated one from the Alexandria database"}, "ground_state": {"method": "r²SCAN+U", "program": "our DFT code", "energy_above_hull_meV_per_atom": 0, "magnetic_order": "ferromagnetic"}, "notes_on_the_results": {"notes": ["The remaining notes are on the crystal's structure and ground state.", "The electrons with a U may settle in several states, and this is the lowest that a search found in this cell."]}, "run_times": {"this_property": ["Our DFT code, r²SCAN+U single point with density of states (10 atoms, 6×6×6 k-mesh, 13×13×13 k-mesh for the density of states, spin-polarised): 51 s on 16 vCPUs (AMD EPYC)."]}}